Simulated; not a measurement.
{"formula": "MgNi2O4", "space_group": "Cmcm", "property": "orbital make-up of the electronic states", "method": {"name": "r²SCAN+U (U = 2.4 eV on Ni), with Löwdin's projections of the states", "program": "our DFT code", "known_error": "In our tests on eleven compounds of Cr to Ni, VASP's U, which acts on other orbitals than our DFT code's, gave the d states 1 to 9 points more of the valence edge, in one made the lowest empty state another band's, and moved the d states' centre up by up to 0.4 eV and the anion's p down by up to 0.6 in the five where those were compared, while another choice of orbitals often changes a share by 10 to 60% of itself."}, "notes": ["Our DFT code projects the states on free atoms' orbitals, made orthogonal by Löwdin's method, and our own script averages over energy, so counts and shares are approximate.", "A shell's centre is the mean energy of the middle 80% of its filled states, over all its element's atoms, and its marks are the means around their 10% and 90% points. Its count includes its share of the bonds, so a formally empty shell has one too.", "What a shell has below the lowest energy that is counted, as in the 2s bands of N, O and F, is left out, so its count can be short.", "Energies are from the Fermi level, and states are counted down to −12 eV. A shell may have gaps between its marks, so its centre is a mean and needn't be a level. Weight in a distant band can pull a mark far out, and the centre too.", "The U lowers the filled states of the shell that it acts on and raises the empty ones, so these figures depend on its size.", "Densities of states are of both spins, and are converged to about 5%, except beside narrow peaks and in dips. Those at the Fermi level are averaged over about 0.1 eV, so beside a steep edge they take in its tail.", "The rest of the states lies in shells that aren't named, such as most elements' outer s, or in no orbital, as between the atoms. Most metals' empty p shells aren't projected on, so their neighbours' counts and shares take in part of that weight.", "The remaining notes are on the crystal's structure and ground state.", "r²SCAN+U can choose the wrong magnetic order, or give one to a crystal that really has none."], "caution": "The crystal's structure or ground state is in some doubt; see the notes after the results.", "structure": {"cell": {"a": 2.868, "b": 9.389, "c": 9.281}, "sites": [["Mg", "4c", 0, 0.1077, 0.25], ["Ni", "8f", 0, 0.3651, 0.07], ["O", "4a", 0, 0, 0], ["O", "4c", 0, 0.4563, 0.25], ["O", "8f", 0, 0.2756, 0.6131]], "relaxed_in": "r²SCAN+U (U = 2.4 eV on Ni)", "starting_structure": "a calculated one from the Materials Project"}, "values": {"filled_shells": {"Ni 3d": {"electrons_per_atom": 8.1, "centre_eV": -3.75, "lower_mark_eV": -6.2, "upper_mark_eV": -1.6}, "O 2p": {"electrons_per_atom": 5.1, "centre_eV": -3.57, "lower_mark_eV": -6.4, "upper_mark_eV": -1.2}}, "states_at_the_fermi_level_per_eV_per_atom": 0.19, "mean_states_per_eV_per_atom_in_ranges_from_the_fermi_level": {"−1.5 to 0 eV": 0.43, "−0.3 to 0 eV": 0.18, "0 to 0.3 eV": 0.24, "0 to 1.5 eV": 0.19}, "shares_at_the_fermi_level_percent": {"O 2p": 63, "Ni 3d": 33, "the rest": 4}, "states_at_the_fermi_level_per_eV_per_atom_of_its_element": {"Ni 3d": 0.22, "O 2p": 0.21}}, "ground_state": {"method": "r²SCAN+U", "program": "our DFT code", "energy_above_hull_meV_per_atom": 83, "magnetic_order": "ferromagnetic"}, "notes_on_the_results": {"notes": ["Within 1.5 eV of the Fermi level the density of states, per eV and atom and averaged over about 0.1 eV, is highest (0.91) at the lower end of that range. Within 1.5 eV of the Fermi level it is lowest (0.025) at the upper end of that range.", "The remaining notes are on the crystal's structure and ground state.", "Another structure of this formula, one from our own calculations in space group Imma, lies 80 meV per atom below the crystal.", "The electrons with a U may settle in several states, and this is the lowest that a search found in this cell.", "The crystal comes out as a metal with its U, which suits insulators: a U favours moments, and an order of charges or orbitals that would open a gap can be missed."]}, "run_times": {"this_property": ["Our DFT code, r²SCAN+U single point with density of states (14 atoms, 676 k-points, 4,032-point k-mesh for the density of states, spin-polarised): 70 s on 16 vCPUs (AMD EPYC)."]}}